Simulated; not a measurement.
{"formula": "CaGe2P2", "space_group": "P4_2mc", "property": "relaxed structure and formation energy", "method": {"name": "r²SCAN", "program": "dft", "known_error": "On compounds other than oxides and halides in our tests, it missed measured formation enthalpies by 0.06 eV per atom and volumes by 1.6% on average. Its competing phases and elements may have used any of our builds. Put on one zero, their energies agreed within 0.13 meV per atom in nine of ten, but about one magnetic run in fifty ended in another state."}, "notes": ["A learned potential took the relaxation's first steps, and DFT finished it. No distortion of lower symmetry was looked for, except any that an order of spins or orbitals brings, so the crystal may be unstable against one.", "The hull is built from a list of measured and predicted phases of these elements, in the same method. Most of those were relaxed by a learned potential and then loosely by DFT, which in a few left the potential's cell as it was.", "A label such as Ca1 counts that element's sites, in the structure's order.", "The formation energy is relative to fcc Ca, diamond Ge and black P (measured enthalpies usually start from red P or else from white P, which lies higher).", "Our list of phases has no other structure of this formula, so none was compared."], "caution": "Some of these results are doubtful; see the notes after them.", "structure": {"cell": {"a": 7.413, "c": 8.139}, "sites": [["Ca", "2a", 0, 0, 0], ["Ca", "2c", 0, 0.5, 0.0409], ["Ge", "4e", 0.165, 0.5, 0.6284], ["Ge", "4e", 0.3284, 0.5, 0.3721], ["P", "8f", 0.2263, 0.2361, 0.7673]], "relaxed_in": "r²SCAN", "before_relaxation": {"source": "a guess, made by putting other elements into another crystal's structure, and relaxing or resizing it with learned potentials", "space_group": "P4_2mc", "cell": {"a": 7.405, "c": 8.145}, "sites": [["Ca", "2a", 0, 0, 0], ["Ca", "2c", 0, 0.5, 0.035], ["Ge", "4e", 0.1644, 0.5, 0.6242], ["Ge", "4e", 0.3273, 0.5, 0.3684], ["P", "8f", 0.2261, 0.2339, 0.7609]]}}, "values": {"formation_energy_eV_per_atom": -0.486, "energy_above_hull_meV_per_atom": 94, "cohesive_energy_eV_per_atom": 3.81, "band_gap_eV": 0.46, "gap_is_direct": false, "least_direct_gap_eV": 0.62, "density_g_per_cm3": 3.67, "volume_Å3_per_atom": 22.37, "magnetic_order": "none", "dimensions_of_bonding": 3, "is_polar": true, "nearest_neighbours_Å": {"Ge–P": 2.3, "Ca–P": 3.08}, "neighbours": {"Ca1": "8 P (4 at 3.08 and 4 at 3.26 Å) [CaP₈ cube]", "Ca2": "8 P (4 at 3.25 and 4 at 3.41 Å) [CaP₈ cube]", "Ge1": "2 P at 2.31 Å and 2 Ge at 2.41 and 2.45 Å", "Ge2": "2 P at 2.30 Å and 2 Ge at 2.41 and 2.55 Å", "P": "2 Ge at 2.30 and 2.31 Å (96° apart) and 4 Ca at 3.08 to 3.41 Å"}, "shortest_distances_of_other_pairs_Å": {"Ca–Ge": 3.57, "Ca–Ca": 3.72}, "lowest_mixture_of_other_formulas": [{"formula": "Ca3Ge2P4", "space_group": "P2_1/c", "share_of_atoms": 0.36, "formation_energy_eV_per_atom": -0.944, "structure_is_from": "the Materials Project"}, {"formula": "CaP3", "space_group": "P-1", "share_of_atoms": 0.32, "formation_energy_eV_per_atom": -0.753, "structure_is_from": "the Materials Project"}, {"formula": "Ge", "share_of_atoms": 0.32}], "energy_above_that_mixture_meV_per_atom": 94}, "notes_on_the_results": {"notes": ["With a gap as narrow as this crystal's, r²SCAN can put the wrong valley lowest, as it does in Ge.", "Through its 8 P, Ca1 shares faces with 4 Ca, and edges with 4 Ca. Through its 8 P, Ca2 shares faces with 2 Ca, edges with 4 Ca, and corners with 8 Ca. That count leaves out Ge.", "The relaxed crystal is itself among the listed phases, one built by analogy with a form of BaGe₂P₂.", "No moments survive from a start with parallel spins.", "The band gap is indirect, from Γ to a point near k = (0.5, 0, 0.43). The least direct gap lies at Γ. Here k is in the reciprocal axes of the conventional cell.", "In r²SCAN, a gap as narrow as this crystal's is often half the real one, or less."]}, "run_times": {"relaxation_and_ground_state": ["The learned potential PET-MAD, first guess at the structure, which DFT may not use (20 atoms): 12 s on 4 vCPUs (Intel Xeon).", "r²SCAN single point, 2 runs (20 atoms): 23 s (3×3×3 k-mesh, spin-polarised) and 26 s (5×5×5 k-mesh) on 4 vCPUs (AMD EPYC).", "r²SCAN relaxation (20 atoms, 48 k-points, 7 steps): 14 s on 16 vCPUs (AMD EPYC).", "r²SCAN single point with band energies (20 atoms, 54 k-points, bands at 54 k-points): 17 s on 16 vCPUs (AMD EPYC).", "r²SCAN single point with band energies, 2 runs (20 atoms, 54 k-points, bands at 17 k-points): 32 s to 1.9 min each on 4 vCPUs.", "Together these used 22 vCPU-minutes."]}}